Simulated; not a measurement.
{"formula": "Ba2YInTe5", "space_group": "Cmc2_1", "property": "relaxed structure and ground state", "method": {"name": "PBEsol", "program": "VASP 6.6.1", "in_general": "The crystal is relaxed with density functional theory in VASP, a plane-wave PAW code, using PBEsol, a GGA functional, with spin. DFT starts from a learned potential's guess (PET-MAD or PET-OMat) where that lies near the starting structure, and from the starting structure too where the guess goes far. A few collinear magnetic orders are tried wherever a moment survives, and the relaxation keeps the starting symmetry unless such an order lowers it. All this is at 0 K, for perfectly ordered crystals, without zero-point energy, spin–orbit coupling, a Hubbard U or long-range dispersion forces. VASP gives the energies, forces and stresses, and our own optimiser moves the atoms and the cell, with the stress corrected for the finite cutoff.", "caveats": ["Spin–orbit coupling, which is left out, may narrow this gap. In our tests on 257 tellurides, pooled over methods from PBE and r²SCAN to hybrids and G₀W₀, it took 0.2 eV off the gap in the median, and up to 0.6."]}, "structure": {"cell": {"a": 4.515, "b": 20.017, "c": 13.921}, "sites": [["Ba", "4a", 0, 0.1186, 0], ["Ba", "4a", 0, 0.1303, 0.369], ["Y", "4a", 0, 0.2111, 0.6668], ["In", "4a", 0, 0.4433, 0.2456], ["Te", "4a", 0, 0.0512, 0.6247], ["Te", "4a", 0, 0.2911, 0.0219], ["Te", "4a", 0, 0.3087, 0.3211], ["Te", "4a", 0, 0.3589, 0.6825], ["Te", "4a", 0, 0.4957, 0.9218]], "relaxed_in": "PBEsol", "starting_structure": "a measured one from the Crystallography Open Database", "before_relaxation": {"space_group": "Cmc2_1", "cell": {"a": 4.514, "b": 20.087, "c": 14.093}, "sites": [["Ba", "4a", 0, 0.119, 0], ["Ba", "4a", 0, 0.1306, 0.3666], ["Y", "4a", 0, 0.2092, 0.6642], ["In", "4a", 0, 0.4444, 0.2483], ["Te", "4a", 0, 0.0492, 0.6314], ["Te", "4a", 0, 0.292, 0.0205], ["Te", "4a", 0, 0.31, 0.3173], ["Te", "4a", 0, 0.3569, 0.6813], ["Te", "4a", 0, 0.4957, 0.9205]]}}, "values": {"volume_Å3_per_atom": 34.95, "density_g_per_cm3": 5.89, "formation_energy_eV_per_atom": -1.309, "band_gap_eV": 0.62, "least_direct_gap_eV": 0.62, "magnetic_order": "none"}, "measured": ["Measured at 153 K: a = 4.514 Å, b = 20.087 Å and c = 14.093 Å (Yin et al., Inorganic Chemistry, 2012; COD 4330894). The relaxed volume is 1.5% smaller. In the measured cell, the relaxed fractional coordinates put every atom within 0.11 Å of its measured place."], "notes_on_the_results": {"notes": ["Relaxed Ba₂YInTe₅: space group Cmc2_1, 18 atoms in the primitive cell, 34.95 Å³ per atom, 5.89 g/cm³", "Neighbours: Ba1 and Ba2 have 8 Te at 3.43 to 3.90 Å. Y has 6 Te at 2.97 to 3.25 Å [YTe₆ octahedron, angles 82 to 96°]. In has 4 Te (1 at 2.74, 2 at 2.82 and 1 at 2.89 Å) [InTe₄, with angles of 95, 105, 106 and 121°]. Te1 has 2 In at 2.82 Å (106° apart), 1 Y at 3.25 Å and 2 Ba at 3.82 and 3.90 Å. Te2 has 2 Y at 3.03 Å (96° apart) and 3 Ba (1 at 3.47 and 2 at 3.48 Å). Te3 has 1 In at 2.89 Å, 2 Y at 3.14 Å and 3 Ba (1 at 3.63 and 2 at 3.66 Å). Te4 has 1 Y at 2.97 Å and 4 Ba (2 at 3.43 and 2 at 3.45 Å). Te5 has 1 In at 2.74 Å and 4 Ba (2 at 3.46 and 2 at 3.51 Å). The shortest Y–In distance is 3.98 Å.", "Formation energy: −1.309 eV per atom, from bcc Ba (space group Im-3m), hcp Y (space group P6_3/mmc), tetragonal In (space group I4/mmm) and trigonal Te (space group P3_121).", "Magnetism: no moments survive from a start with parallel spins.", "Band gap (PBEsol): 0.62 eV, direct, at Γ. Spin–orbit coupling, which is left out, may narrow this gap. In our tests on 257 tellurides, pooled over methods from PBE and r²SCAN to hybrids and G₀W₀, it took 0.2 eV off the gap in the median, and up to 0.6."]}, "run_times": {"this_calculation": ["VASP, PBEsol single point, 3 runs (18 atoms): from 2.9 min (40 k-points) to 4.0 min (80 k-points) on 32 vCPUs (AMD EPYC), summing to 9.9 min.", "The learned potential PET-OMat, finite-difference Hessian to precondition DFT's relaxation (18 atoms): 13 s on 4 vCPUs (AMD EPYC).", "VASP, PBEsol relaxation (18 atoms, 20 k-points, 11 steps): 17 min on 32 vCPUs (AMD EPYC).", "VASP, PBEsol single point with band energies (18 atoms, 40 k-points, bands at 75 k-points): 12 min on 32 vCPUs (AMD EPYC).", "Together these used 21 vCPU-hours."]}}